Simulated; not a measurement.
{"formula": "SrFeTeO6", "space_group": "P-31c", "property": "relaxed structure and formation energy", "method": {"name": "r²SCAN+U (U = 2.5 eV on Fe)", "program": "dft", "known_error": "On oxides and halides with a U in our tests, it missed measured formation enthalpies by 0.03 eV per atom and volumes by 1% on average. Its competing phases and elements may have used any of our builds. Put on one zero, their energies agreed within 0.13 meV per atom in nine of ten, but about one magnetic run in fifty ended in another state."}, "notes": ["A learned potential took the relaxation's first steps, and DFT finished it. No distortion of lower symmetry was looked for, except any that an order of spins or orbitals brings, so the crystal may be unstable against one.", "The values with spin–orbit coupling rest on a further run, with no atom moved and the spins started along c. All the others leave it out.", "The hull is built from a list of measured and predicted phases of these elements, in the same method. Most of those were relaxed by a learned potential and then loosely by DFT, which in a few left the potential's cell as it was.", "The energies of the metals with a U, and of O₂, F₂ and Cl₂, each have a shift that is fitted to measured formation enthalpies.", "The formation energy is relative to fcc Sr (ferromagnetic in r²SCAN, unlike the real metal; the moments lower that metal by about 8 meV per Sr atom), Fe's fitted energy, trigonal Te and O₂'s fitted energy.", "In our tests on oxides, the gap in r²SCAN with a U missed measured ones by 0.5 eV on average, and was about as often too wide as too narrow.", "r²SCAN+U can choose the wrong magnetic order, or give one to a crystal that really has none."], "caution": "Some of these results are doubtful; see the notes after them.", "values": {"formation_energy_eV_per_atom": -1.829, "energy_above_hull_meV_per_atom": 18, "band_gap_eV": 0.36, "gap_is_direct": false, "least_direct_gap_eV": 0.48, "density_g_per_cm3": 4.92, "volume_Å3_per_atom": 13.76, "magnetic_order": "ferromagnetic", "kind_of_order_is_decided_in_this_method": false, "net_moment_μB_per_formula_unit": 4.0, "formation_energy_with_spin_orbit_eV_per_atom": -1.821, "band_gap_with_spin_orbit_eV": 0.36, "dimensions_of_bonding": 3, "is_polar": false, "nearest_neighbours_Å": {"Te–O": 1.93, "Fe–O": 1.95, "Sr–O": 2.54}, "neighbours": {"Sr": "6 O at 2.54 Å [SrO₆ octahedron, angles 84 to 96°]", "Fe": "6 O at 1.95 Å [FeO₆ octahedron, angles 79 to 98°]", "Te": "6 O at 1.93 Å [TeO₆ octahedron, angles 81 to 98°]", "O": "1 Te at 1.93 Å, 1 Fe at 1.95 Å (Te–O–Fe 100°) and 1 Sr at 2.54 Å"}, "lowest_mixture_of_other_formulas": [{"formula": "SrTeO4", "space_group": "Pbcn", "share_of_atoms": 0.667, "formation_energy_eV_per_atom": -2.061, "structure_is_from": "the Materials Project"}, {"formula": "Fe2O3", "space_group": "R-3c", "share_of_atoms": 0.278, "formation_energy_eV_per_atom": -1.703, "structure_is_from": "the Materials Project"}, {"formula": "O2", "share_of_atoms": 0.056}], "energy_above_that_mixture_meV_per_atom": 18}, "structure": {"cell": {"a": 5.146, "c": 10.799}, "sites": [["Sr", "2b", 0, 0, 0], ["Fe", "2c", "1/3", "2/3", 0.25], ["Te", "2d", "2/3", "1/3", 0.25], ["O", "12i", -0.0034, 0.379, 0.1495]], "relaxed_in": "r²SCAN+U (U = 2.5 eV on Fe)", "before_relaxation": {"source": "a calculated one from the Alexandria database", "space_group": "P-31c", "cell": {"a": 5.147, "c": 10.909}, "sites": [["Sr", "2b", 0, 0, 0], ["Fe", "2c", "1/3", "2/3", 0.25], ["Te", "2d", "2/3", "1/3", 0.25], ["O", "12i", 0.0039, 0.3854, 0.1496]]}}, "notes_on_the_results": {"notes": ["Through its 6 O, Sr shares corners with 6 Fe and 6 Te. Through its 6 O, Fe shares edges with 3 Te, and corners with 6 Sr. Through its 6 O, Te shares edges with 3 Fe, and corners with 6 Sr.", "Another structure of this formula, one from OQMD in space group C2, lies 1 meV per atom below the crystal, which counts as a tie, and has nearly the same volume.", "The magnetic order is undecided, since the lowest states are too close to rank with confidence.", "The gap depends on the order: in r²SCAN+U and on the same k-points, another state, with opposed spins and no net moment, has a gap that is 0.17 eV wider.", "A distortion to a lower symmetry strains the crystal by up to 2.6% and shifts atoms by up to 0.09 Å, which is averaged out in the structure that is given. Before that averaging, Fe has 6 O (2 at 1.88, 2 at 1.90 and 2 at 2.07 Å).", "Occupations of the d shells' natural orbitals, out of 1 for each spin, with U = 2.5 eV on Fe: Fe, majority 1.00 × 2, 0.99 × 2, 0.73 and minority 0.37, 0.31, 0.15, 0.13, 0.11.", "The electrons with a U may settle in several states, and this is the lowest that a search found in this cell.", "The band gap is indirect, from Γ to M. Both edges of the gap belong to the majority spin. The least direct gap within one spin lies at M."]}, "run_times": {"relaxation_and_ground_state": ["The learned potential PET-OMat, first guess at the structure, which DFT may not use (18 atoms): 7 s on 4 vCPUs (AMD EPYC).", "r²SCAN+U single point, 17 runs (18 atoms): from 9 s (24 k-points, spin-polarised, light settings) to 39 s (48 k-points, spin-polarised) on 4 vCPUs (AMD EPYC), summing to 5.2 min.", "r²SCAN+U single point, 36 runs: from 9 s (18 atoms, 150 k-points, spin-polarised, light settings) to 32 s (18 atoms, 192 k-points, spin-polarised) on 16 vCPUs (AMD EPYC), summing to 10 min.", "r²SCAN+U search for the lowest filling of the orbitals, 4 runs (18 atoms, 12 k-points, spin-polarised, light settings): 12 to 60 s each on 4 vCPUs (AMD EPYC), summing to 2.3 min.", "r²SCAN+U relaxation, 7 runs (18 atoms): from 14 s (48 k-points, spin-polarised, 6 steps) to 60 s (192 k-points, spin-polarised, 11 steps) on 16 vCPUs (AMD EPYC), summing to 3.2 min.", "r²SCAN+U single point (18 atoms, 147 k-points, light settings): 22 s on 4 vCPUs (AMD EPYC).", "r²SCAN+U single point with band energies, 3 runs (18 atoms, spin-polarised): from 14 s (50 k-points, bands at 14 k-points) to 40 s (192 k-points, bands at 153 k-points) on 16 vCPUs (AMD EPYC), summing to 73 s.", "r²SCAN+U+SOC single point with band energies (18 atoms, 50 k-points, bands at 14 k-points): 26 s on 16 vCPUs (AMD EPYC).", "Together these used 4.5 vCPU-hours."]}}